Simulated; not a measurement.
{"film": "amorphous silicon oxycarbide with 9% C and no H", "guest": "Sn", "method": "Plane-wave PAW DFT in our DFT code, at Γ, in fixed periodic cells with one added atom of the guest. Many starts were proposed by a learned potential, and r²SCAN found every structure here, with a cutoff of 330 eV, coarse grids and a held total spin. Energies are single points at those structures, with a free spin and the program's search for lower electronic states, in r²SCAN, r²SCAN+rVV10 and PBEsol at 570 eV, and in HSE06 and DD-PBE0 at 510 eV. (The cutoffs are smooth, and the program's warnings quote their upper ends, 10% higher.) Another method may prefer another site, spin or path than r²SCAN's. DD-PBE0 is PBE0 with 1/ε∞ of exact exchange, here 0.39. A full shell with a wide gap was tested for a magnetic state only in r²SCAN. There is no spin–orbit coupling, and no thermal or zero-point term. A cell's highest filled and lowest empty Kohn–Sham levels are given where they lie at the guest, shifted for its images, which can put them outside the gap.", "cells": "The film is modelled by 5 periodic cells, with no surface, which were chosen from 12 for a low energy and a wide gap. Each was built from chosen groups, with no dangling bond, by Wooten, Winer and Weaire's bond switching on our own rough springs, at a chosen 2.3 g/cm³, so its chemistry is assumed, and a deposited film has more defects. The learned potential PET-MAD-S 1.6 then relaxed each, with or without a brief anneal, and kept whichever of 50 or more local disturbances lowered it, and r²SCAN+rVV10 relaxed it to zero stress. This record uses 3 of them.", "check_against_measurements": "We found no measured energy of solution or charge level to check these against. Ten ions' bonds in silica, two silicate glasses and As₂Se₃ were a mean of 3.7% from those in X-ray absorption, and mostly too long, which missed our mark of 3%. The measured ions have compensating charges nearby, which these lack, and six are in a glass of another composition.", "known_errors": "Cells scatter by a median 0.14 eV, and in 10 trials another seed's first search moved the stablest energy by a mean of 0.15 eV (each about 6% of a typical one), and at worst by 0.65 eV. In cells four times as large, 9 energies at charge +1 moved by a mean of 0.02 eV (about 1%), 16 at +2 by 0.10 eV (2%), and 10 at higher charges by 0.25 eV (5%), and at worst by 0.53 eV. About a tenth of charged sites have a potential that is centred away from the guest, and can be further off. VASP's r²SCAN, at the same structures, differed from 21 energies of solution by a mean of 0.04 eV (1.5%). A search twice as hard found a site over 0.1 eV lower for 16 of 81 charges, and ended that much higher for 3. Real films have rarer and deeper sites, and other defects, than a few small cells do, and their density may differ.", "film_alone": {"atoms_in_a_cell": {"Si": 42, "C": 10, "O": 64}, "density_g_per_cm3": 2.38, "r²SCAN_permittivity_at_Γ_as_a_median_of_three_cells": {"static": 4.67, "optical": 2.57}, "gap_at_Γ_eV": {"r²SCAN": 5.34, "r²SCAN+rVV10": 5.29, "PBEsol": 4.69, "HSE06": 6.15, "DD-PBE0": 8.11}}, "definitions": "An energy of solution is that of moving one atom from its own crystal (white (β) Sn, relaxed in each semilocal method on a dense mesh), or from the vacuum, to the lowest site found in a cell. Any electrons go to or from the middle of that method's gap. A real contact sets another Fermi level, and each eV higher adds the charge × 1 eV, so a negative energy needn't mean that the metal dissolves. A charge is the whole cell's, and needn't be the guest's oxidation state. Its images are corrected by Kumagai and Oba's scheme. Charges from 0 to +3 were tried. A learned potential relaxed over 100 starts in a cell, in its voids and its bonds, and at each charge r²SCAN relaxed the lowest few and some others. In cell 3 r²SCAN also started from low sites found there for Al. The guest replaces no atom, so a slow reaction with the film could end lower. A charge has values only if r²SCAN leaves no loose electron, hole or spin in the film in at least half of the cells, though the film's own bonds may take up or give a pair of electrons. A level under 0 or over the gap lies in a band. Two of the film's atoms count as bonded up to 0.33 Å over their covalent radii's sum, unless both are Si, Ge, B or P and they share two or more N, O or C neighbours. A bond is listed as broken or made only if their distance also changes by over 0.5 Å, and a metal's contacts with metals, Si or Ge aren't listed.", "stablest_charge_at_mid-gap": {"r²SCAN": "0", "r²SCAN+rVV10": "0", "PBEsol": "0", "HSE06": "0", "DD-PBE0": "0"}, "its_mean_energy_of_solution_eV": {"from_its_crystal": {"r²SCAN": 1.06, "r²SCAN+rVV10": 0.97, "PBEsol": 1.26}, "from_the_free_atom": {"r²SCAN": -2.07, "r²SCAN+rVV10": -2.41, "PBEsol": -2.31, "HSE06": -1.85, "DD-PBE0": -1.83}}, "references'_moments_μB": {"the_free_atom": 2.0}, "mean_charge_levels_over_the_valence_edge_eV": {"r²SCAN": {"+2/0": 2.1}, "r²SCAN+rVV10": {"+2/0": 2.08}, "PBEsol": {"+2/0": 1.9}, "HSE06": {"+2/0": 2.69}, "DD-PBE0": {"+2/0": 3.74}}, "methods_agree_on": {"the_stablest_charge": true, "the_sign_from_its_crystal": true, "the_sign_from_the_free_atom": true}, "by_charge": {"0": {"mean_from_its_crystal_eV": {"r²SCAN": 1.06, "r²SCAN+rVV10": 0.97, "PBEsol": 1.26}, "mean_from_the_free_atom_eV": {"r²SCAN": -2.07, "r²SCAN+rVV10": -2.41, "PBEsol": -2.31, "HSE06": -1.85, "DD-PBE0": -1.83}, "r²SCAN_lowest_sites": {"cell 1": {"from_its_crystal_eV": 0.99, "film's_bonds_changed": {"broken": {"Si–O": 1}}, "neighbours_Å": "O 2.04, O 2.62, Si 2.70", "guest's_Bader_charge_e": 1.04, "cell's_moment_μB": 0, "highest_filled_level": {"over_the_film's_valence_edge_eV": 1.71, "share_on_the_guest": 0.38}, "lowest_empty_level": {"over_the_film's_valence_edge_eV": 4.46, "share_on_the_guest": 0.58}, "atoms_within_3.6_Å_of_the_guest_xyz": "O 1.30 1.27 0.92; O -1.16 1.89 -1.41; Si -1.51 0.29 2.22; Si 2.06 0.98 2.30; Si -1.99 1.16 -2.64; O -1.11 -0.97 3.23"}, "cell 2": {"from_its_crystal_eV": 1.44, "film's_bonds_changed": {"broken": {"Si–O": 1}}, "neighbours_Å": "O 1.99, Si 2.70", "guest's_Bader_charge_e": 1.09, "cell's_moment_μB": 0, "highest_filled_level": {"over_the_film's_valence_edge_eV": 1.47, "share_on_the_guest": 0.35}, "lowest_empty_level": {"over_the_film's_valence_edge_eV": 4.17, "share_on_the_guest": 0.61}, "atoms_within_3.6_Å_of_the_guest_xyz": "O -1.28 1.20 0.93; Si -1.14 -0.02 -2.44; O 1.19 2.19 -1.25; O 0.43 -0.31 -3.00; Si -2.52 2.11 0.47"}, "cell 3": {"from_its_crystal_eV": 0.75, "film's_bonds_changed": {"broken": {"Si–O": 1, "Si–C": 1}, "made": {"Si–Si": 1}}, "neighbours_Å": "O 2.00, C 2.26", "guest's_Bader_charge_e": 1.3, "cell's_moment_μB": 0, "highest_filled_level": {"over_the_film's_valence_edge_eV": 0.88, "share_on_the_guest": 0.26}, "lowest_empty_level": {"over_the_film's_valence_edge_eV": 4.36, "share_on_the_guest": 0.61}, "atoms_within_3.6_Å_of_the_guest_xyz": "O -0.31 0.92 -1.75; C -1.54 -1.37 -0.91; O 1.04 -1.86 -1.70; Si -0.58 -2.15 -2.22; Si -2.07 -2.51 0.37; Si -0.04 0.49 -3.28; O -2.69 0.80 1.83; Si -3.15 -0.73 -1.57"}}}, "+1": {"mean_from_its_crystal_eV": {"r²SCAN": 2.02, "r²SCAN+rVV10": 1.91, "PBEsol": 2.12}, "mean_from_the_free_atom_eV": {"r²SCAN": -1.11, "r²SCAN+rVV10": -1.48, "PBEsol": -1.45, "HSE06": -1.02, "DD-PBE0": -1.08}, "r²SCAN_lowest_sites": {"cell 1": {"from_its_crystal_eV": 2.21, "charge_correction_in_that_eV": 0.37, "film's_bonds_changed": {"broken": {"Si–O": 1}}, "neighbours_Å": "O 1.98, O 2.56, Si 2.98", "guest's_Bader_charge_e": 1.27, "cell's_moment_μB": 1.0, "guest's_Hirshfeld_moment_μB": 0.36, "highest_filled_level": {"over_the_film's_valence_edge_eV": 0.56, "share_on_the_guest": 0.31}, "lowest_empty_level": {"over_the_film's_valence_edge_eV": 2.08, "share_on_the_guest": 0.39}, "atoms_within_3.6_Å_of_the_guest_xyz": "O -1.42 -0.48 1.30; O -2.04 1.03 -1.16; Si 1.24 0.08 2.71; O -0.99 3.00 0.13; O 1.03 2.55 -1.95; O 2.05 -1.29 2.41; Si -2.44 2.47 -0.42; O 2.70 2.30 0.05; Si -2.41 -0.56 2.55"}, "cell 2": {"from_its_crystal_eV": 2.24, "charge_correction_in_that_eV": 0.34, "film's_bonds_changed": {"made": {"Si–O": 1}}, "neighbours_Å": "O 2.34, O 2.38", "guest's_Bader_charge_e": 0.85, "cell's_moment_μB": 1.0, "guest's_Hirshfeld_moment_μB": 0.82, "highest_filled_level": {"over_the_film's_valence_edge_eV": 2.25, "share_on_the_guest": 0.77}, "lowest_empty_level": {"over_the_film's_valence_edge_eV": 3.66, "share_on_the_guest": 0.66}, "atoms_within_3.6_Å_of_the_guest_xyz": "O -0.09 0.54 2.27; O 2.01 -0.02 1.28; O 2.95 0.78 -1.00; O -1.92 -2.30 1.25; Si 1.54 0.37 2.87; Si 3.41 0.28 0.45"}, "cell 3": {"from_its_crystal_eV": 1.6, "charge_correction_in_that_eV": 0.26, "film's_bonds_changed": {"broken": {"Si–O": 2}, "made": {"Si–O": 2}}, "neighbours_Å": "O 2.06, O 2.50, O 2.58", "guest's_Bader_charge_e": 1.16, "cell's_moment_μB": 1.0, "guest's_Hirshfeld_moment_μB": 0.41, "highest_filled_level": {"over_the_film's_valence_edge_eV": 1.98, "share_on_the_guest": 0.37}, "lowest_empty_level": {"over_the_film's_valence_edge_eV": 3.49, "share_on_the_guest": 0.45}, "atoms_within_3.6_Å_of_the_guest_xyz": "O 0.50 -0.86 1.81; O -0.02 -2.49 -0.16; O -1.00 -0.65 -2.28; O -2.50 -1.76 -0.01; Si 0.48 0.00 -3.04; Si 1.30 -0.03 2.91; Si -1.55 -3.06 0.11; O 0.45 1.36 3.22; O -0.19 1.49 -3.25; O 2.78 0.28 2.24"}}}, "+2": {"mean_from_its_crystal_eV": {"r²SCAN": 2.21, "r²SCAN+rVV10": 2.1, "PBEsol": 2.16}, "mean_from_the_free_atom_eV": {"r²SCAN": -0.92, "r²SCAN+rVV10": -1.29, "PBEsol": -1.41, "HSE06": -1.08, "DD-PBE0": -1.2}, "r²SCAN_lowest_sites": {"cell 1": {"from_its_crystal_eV": 2.42, "charge_correction_in_that_eV": 1.24, "film's_bonds_changed": {"broken": {"Si–O": 1}, "made": {"Si–O": 1}}, "neighbours_Å": "O 2.00, O 2.38", "guest's_Bader_charge_e": 1.53, "cell's_moment_μB": 0, "lowest_empty_level": {"over_the_film's_valence_edge_eV": 2.88, "share_on_the_guest": 0.61}, "atoms_within_3.6_Å_of_the_guest_xyz": "O 0.90 1.76 -0.27; O 0.31 0.22 2.35; O 2.48 0.01 1.22; O -2.33 1.46 0.72; O 1.33 -1.27 -2.42; Si 0.26 3.20 0.02; Si 1.84 -0.23 2.69; O -1.17 3.22 -0.90; O -0.87 -2.68 -2.22; O -2.19 -0.08 2.85"}, "cell 2": {"from_its_crystal_eV": 2.52, "charge_correction_in_that_eV": 1.07, "film's_bonds_changed": {"broken": {"Si–O": 2}, "made": {"Si–O": 1}}, "neighbours_Å": "O 1.96, O 2.31", "guest's_Bader_charge_e": 1.54, "cell's_moment_μB": 0, "lowest_empty_level": {"over_the_film's_valence_edge_eV": 1.85, "share_on_the_guest": 0.77}, "atoms_within_3.6_Å_of_the_guest_xyz": "O -0.90 0.02 -1.74; O 1.29 -1.64 -0.97; O 1.35 -2.13 1.48; Si 1.86 -2.80 0.11; Si -0.59 -0.01 -3.34; Si 1.46 -1.76 -2.64; O 0.99 -0.43 -3.35"}, "cell 3": {"from_its_crystal_eV": 1.69, "charge_correction_in_that_eV": 1.21, "film's_bonds_changed": {"broken": {"Si–O": 2}, "made": {"Si–O": 2}}, "neighbours_Å": "O 1.99, O 2.26", "guest's_Bader_charge_e": 1.51, "cell's_moment_μB": 0, "lowest_empty_level": {"over_the_film's_valence_edge_eV": 2.58, "share_on_the_guest": 0.65}, "atoms_within_3.6_Å_of_the_guest_xyz": "O -0.28 -0.51 1.90; O -0.63 -2.16 -0.19; O -1.49 -0.23 -2.36; O 2.02 0.64 2.06; O 1.52 -2.08 -1.48; Si 0.60 0.41 2.90; Si 0.15 -2.98 -1.39; O 1.27 0.86 -2.99; Si -0.27 0.39 -3.35; O -3.13 -1.37 -0.04; Si -2.21 -2.68 0.10; O 3.39 -0.85 0.19"}}}}, "charges_with_no_value": {"+3": "In r²SCAN a hole lies in the film, or in a new bond between its anions, in most or all of the cells."}, "doubts": ["Some of these results are doubtful; see the notes after them."], "notes_on_the_results": {"doubts": ["No lower charge than the stablest was tried."]}, "run_times": ["the guest's starting places, by geometry alone, 3 runs: 11 to 12 s each on 4 vCPUs (Intel Xeon).", "relaxations with a learned potential, and not DFT, 24 runs (117 atoms): 4 to 26 s each on one shared H100.", "relaxations at each charge, in r²SCAN at the searches' cutoff, in our DFT code, 3 runs (117 atoms): 1,748 to 2,516 s each on 8 vCPUs (AMD EPYC 9755, Intel Xeon).", "single points in r²SCAN, then r²SCAN+rVV10, then PBEsol, with the search for lower states, in our DFT code, 12 runs (116 to 117 atoms): 46 to 398 s each on 8 vCPUs (AMD EPYC, AMD EPYC 9755, Intel Xeon).", "single points in HSE06, then DD-PBE0, with the search for lower states, in our DFT code, 3 runs (116 atoms): 15 to 24 s each on one H200.", "relaxations of the film with the guest taken out, in r²SCAN at the searches' cutoff, in our DFT code, 5 runs (116 atoms): 115 to 1,063 s each on 4 vCPUs (AMD EPYC 9755, Intel Xeon).", "single points in HSE06, then DD-PBE0, with the search for lower states, in our DFT code, 9 runs (117 atoms): 15 to 40 s each on one H100.", "single points in r²SCAN, with the search for lower states, in our DFT code, 4 runs (116 atoms): 83 to 161 s each on 8 vCPUs (AMD EPYC, AMD EPYC 9755).", "relaxations at each charge, in r²SCAN at the searches' cutoff, in our DFT code, 3 runs (117 atoms): 79 to 178 s each on 4 vCPUs (AMD EPYC).", "the free atom in r²SCAN, in our DFT code (1 atoms): 185 s on 8 vCPUs (AMD EPYC).", "the free atom in r²SCAN+rVV10, in our DFT code (1 atoms): 380 s on 8 vCPUs (AMD EPYC).", "the free atom in PBEsol, in our DFT code (1 atoms): 100 s on 8 vCPUs (AMD EPYC).", "the free atom in HSE06, in our DFT code (1 atoms): 107 s on 8 vCPUs (AMD EPYC).", "the free atom in DD-PBE0, in our DFT code (1 atoms): 107 s on 8 vCPUs (Intel Xeon).", "the guest's own crystal, relaxed in r²SCAN, in our DFT code (4 atoms): 27 s on 8 vCPUs (AMD EPYC).", "the guest's own crystal, relaxed in r²SCAN+rVV10, in our DFT code (4 atoms): 42 s on 8 vCPUs (AMD EPYC).", "the guest's own crystal, relaxed in PBEsol, in our DFT code (4 atoms): 17 s on 8 vCPUs (AMD EPYC)."]}